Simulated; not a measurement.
{"property": "core-level binding energies and their shifts (XPS)", "surface": "bare Ir(111)", "species": "AlH3(NMe3) (trihydrido(trimethylamine)aluminium), after a reaction on the surface. It is split into C3H9AlN (bonded to the surface's Ir) and 3 × H (bonded to the surface's Ir). Within the adsorbate 3 Al–H bonds opened.", "structure_from": "r²SCAN+rVV10 in our DFT code relaxed it, after a search with a learned potential. That search was for the whole adsorbate and met this product on the way, so other products may lie lower, and the barrier to it wasn't calculated. In that functional it lies at -4.94 eV from the clean slab and the free adsorbate.", "series": ["Core levels of the products of the adsorption of compounds of Al on bare Ir(111), changing the ligands", "Core levels of the products of the adsorption of AlH3(NMe3) on the close-packed faces of bare metals, changing the metal"], "slab": "The slab was cut from the bulk crystal, with 4 atomic layers. The lowest 2 are held at the bulk's places. Here its cell has 64 Ir, Al, 12 H, 3 C and N in all, on 1.02 nm², which makes 0.98 of the added species per nm².", "definition": "A binding energy is the energy that takes one electron out of that atom's core shell, with the other electrons relaxed and the nuclei held, as in the main line of an X-ray photoelectron spectrum (XPS). It counts from the Fermi level. For a shift from a gas, the clean face's work function is added. A shift is this line less the other, so that a positive one is a higher binding energy. Its initial-state part is the change in the depth of the shell's Kohn–Sham level without a hole, and its final-state part is the rest, which is negative where the hole is better screened. Satellites, multiplets and vibrations are left out.", "method": "Plane-wave PAW DFT in VASP 6.6.1, in r²SCAN, RPBE and PBEsol, all on that one structure, with a cutoff of 450 eV, real-space projectors, Gaussian smearing of 0.15 eV, a shifted 3×3 mesh, and the Coulomb kernel cut off across the vacuum. The PAW files are Ir, Al_GW, H, C and N_GW. Each energy is the difference of two self-consistent total energies, with and without the hole (ΔSCF). The hole is spherical and has no spin, and the rest of the core is frozen. The runs have no spin. The electron goes to the Fermi level. Our own classical correction, for a charge and its mirror image with the calculated dipole, takes out the repulsion of the hole's periodic images. Charges are Bader's, from critic2, and count the hole's own. They're only a rough guide to a shift, since a hole makes its atom's basin swell, and the border between two atoms of one element moves easily. So a species' gain of Bader electrons overstates what the hole draws from the slab, most of all where its atom is bonded to the surface. A bond here is a distance within about 0.4 Å of the sum of two covalent radii. For H that is 0.3 Å, so a line's fragment may be named without an H that bridges to the surface.", "scale": "The calculation gives only differences, so each functional is made to match one measured line of each element, which no shift depends on: Al 2p3/2 at 72.7 eV from the Fermi level in aluminium (as given by Preobrajenski et al., 2021); N 1s at 405.52 eV in NH3 gas (as given by Jana and Herbert, 2023); C 1s at 290.84 eV in CH4 gas (as given by Wang and Chong, 2025); Ir 4f7/2 at 60.8 eV from the Fermi level in iridium (as given by the X-Ray Data Booklet).", "known_errors": "Our lab check was on faces of metals, clean and with atoms or small molecules. r²SCAN missed 19 measured shifts of the substrate's own top atoms by 0.07 eV on average, or 20% of their mean size (RPBE by 0.06 eV and PBEsol by 0.06 eV), and by 0.1 at most, and had the right sign in 15 of the 15 of 0.2 eV or more. It missed 34 binding energies by 0.20 eV on average, or 0.05% (RPBE by 0.26 eV and PBEsol by 0.27 eV), and by 0.7 at most. In a change of those from one species or surface to another it missed by 0.29 eV, or 23% of the changes' mean size. That met our own marks. It had no case like this one, with such a species on this sort of substrate, so these values' errors may be larger. The scale of Al is set in a metallic crystal, and carries over to other materials less well. On such scales r²SCAN's binding energies of gases were off from measurements by -0.1 to +0.1 eV for Sn, -1.2 to -0.3 eV for Ti, -1.1 to -0.3 eV for Cr, +0.3 to +0.4 eV for Fe and +0.2 to +0.9 eV for Co (at most 0.3%), and no other element was tested. A distance between such a line and another element's has that error too, and shifts between like compounds should be surer. On the molecules by which we chose the PAW files, r²SCAN's shifts differed on average from those of all-electron PySCF, whose whole core relaxes, by 0.15 eV for Al (6%; 6 molecules; 0.09 eV in the final-state part alone), 0.04 eV for N (1%; 8 molecules; 0.02 eV in the final-state part alone) and 0.05 eV for C (1%; 10 molecules; 0.03 eV in the final-state part alone). No all-electron calculation has tested the frozen core of Ir. In tests on Al, Cu or Ru, a line moved by 0.02 eV on average and 0.07 at most with the holes twice as far apart, at the same coverage (6 holes, in PBEsol); by 0.01 eV on average and 0.02 at most with a finer k-mesh (6 holes, in PBEsol); by 0.04 eV on average and 0.14 at most with a cutoff of 600 eV and exact projectors (6 holes, in r²SCAN). At the top of a tall species the holes' distance moved one by 0.11 eV. No thicker slab of a metal was tested. No shift of a surface species from a free molecule was checked against measurements, and such a one also has the error of the face's vacuum level. The lines are for this coverage, and include the field of the species in the other cells. In three PBEsol tests outside metals, a quarter of the coverage moved a line by 0.14 to 0.37 eV, or 14 to 27% of the species' change to the vacuum level. A line also depends on its structure: bonds 0.02 Å shorter moved one molecule's Hf 4f by 0.22 eV.", "substrate": {"about": "Its own lines are of a hole in a supercell of 64 atoms of the bulk crystal, at the slab's calculated lattice. The scales' crystals have lattices of their own, so even a pure metal's line can differ a little from the one that sets its scale.", "binding_energy_eV": {"Ir 4f7/2": {"r²SCAN": 60.81, "RPBE": 60.81, "PBEsol": 60.81}}, "clean_face's_work_function_eV": {"r²SCAN": 5.56, "RPBE": 5.35, "PBEsol": 5.64}, "work_function_with_the_species_in_r²SCAN_eV": 2.62}, "lines": [{"line": "Al 2p3/2", "atom": "Al1", "which_is": "Al in C3H9AlN, bonded to N, and to 3 Ir of the surface", "atoms_like_it_with_itself": 1, "bond_lengths_ang": {"N": [1.96], "surface Ir": [2.38, 2.38, 2.38]}, "height_over_the_clean_face's_outermost_heavy_atom_ang": 1.8, "binding_energy_eV": {"r²SCAN": 73.62, "RPBE": 73.62, "PBEsol": 73.52}, "shifts": [{"from": "free AlH3(NMe3)'s Al bonded to 3 H and N", "eV": {"r²SCAN": 0.7, "RPBE": 0.52, "PBEsol": 0.73}, "initial-state_part_in_r²SCAN_eV": 3.66, "final-state_part_in_r²SCAN_eV": -2.96}], "in_r²SCAN": {"bader_charge_without_and_with_the_hole_e": [2.23, 1.67], "species'_gain_of_bader_electrons_with_the_hole": 1.49, "correction_for_the_hole's_images_already_included_eV": -0.01}}, {"line": "N 1s", "atom": "N2", "which_is": "N in C3H9AlN, bonded to 3 C and Al", "atoms_like_it_with_itself": 1, "bond_lengths_ang": {"C": [1.49, 1.49, 1.49], "Al": [1.96]}, "height_over_the_clean_face's_outermost_heavy_atom_ang": 3.8, "doubt": "With a hole in every cell the work function is under 2 eV, so the species probably draws too many electrons. In one such test, putting the holes twice as far apart cut those by 30%, and the line by 0.11 eV.", "binding_energy_eV": {"r²SCAN": 402.4, "RPBE": 402.36, "PBEsol": 402.38}, "shifts": [{"from": "free AlH3(NMe3)'s N bonded to 3 C and Al", "eV": {"r²SCAN": 1.4, "RPBE": 1.2, "PBEsol": 1.32}, "initial-state_part_in_r²SCAN_eV": 3.1, "final-state_part_in_r²SCAN_eV": -1.7}], "in_r²SCAN": {"bader_charge_without_and_with_the_hole_e": [-1.31, -1.21], "species'_gain_of_bader_electrons_with_the_hole": 0.53, "correction_for_the_hole's_images_already_included_eV": -0.1}}, {"line": "C 1s", "atom": "C3", "which_is": "C in C3H9AlN, bonded to 3 H and N", "atoms_like_it_with_itself": 3, "bond_lengths_ang": {"H": [1.09, 1.09, 1.09], "N": [1.49]}, "height_over_the_clean_face's_outermost_heavy_atom_ang": 4.2, "doubt": "With a hole in every cell the work function is under 2 eV, so the species probably draws too many electrons. In one such test, putting the holes twice as far apart cut those by 30%, and the line by 0.11 eV. The hole draws much of an electron from the slab, although it lies over 4 Å above the surface. That state may be weak in a spectrum, whose main line would then lie higher.", "binding_energy_eV": {"r²SCAN": 287.74, "RPBE": 287.6, "PBEsol": 287.53}, "shifts": [{"from": "free AlH3(NMe3)'s C bonded to 3 H and N", "eV": {"r²SCAN": 1.16, "RPBE": 0.9, "PBEsol": 1.07}, "initial-state_part_in_r²SCAN_eV": 2.72, "final-state_part_in_r²SCAN_eV": -1.56}], "in_r²SCAN": {"bader_charge_without_and_with_the_hole_e": [0.27, -0.84], "species'_gain_of_bader_electrons_with_the_hole": 0.59, "correction_for_the_hole's_images_already_included_eV": -0.03}}, {"line": "Ir 4f7/2", "atom": "Ir4", "which_is": "surface Ir bonded to H and 9 Ir, and to Al of the species", "atoms_like_it_with_itself": 3, "bond_lengths_ang": {"H": [1.63], "Ir": "2.65 to 2.92", "species Al": [2.38]}, "height_over_the_clean_face's_outermost_heavy_atom_ang": 0.1, "binding_energy_eV": {"r²SCAN": 60.72, "RPBE": 60.7, "PBEsol": 60.68}, "shifts": [{"from": "the substrate's own line", "eV": {"r²SCAN": -0.09, "RPBE": -0.11, "PBEsol": -0.13}, "initial-state_part_in_r²SCAN_eV": -0.32, "final-state_part_in_r²SCAN_eV": 0.23}], "in_r²SCAN": {"bader_charge_without_and_with_the_hole_e": [-0.36, -0.47], "correction_for_the_hole's_images_already_included_eV": 0.0}}], "agreement_of_the_functionals": {"shifts_whose_sign_they_agree_on": 3, "shifts_whose_sign_they_disagree_on": 0, "other_shifts_within_0.1_eV_of_zero_in_one_or_more": 1, "their_mean_span": "0.18 eV, or 22% of the shifts' mean size"}, "clean_face's_top_atoms'_binding_energies_in_r²SCAN_eV": ["Ir bonded to 9 Ir, 0.0 Å deep: 60.34", "Ir bonded to 12 Ir, 2.2 Å deep: 60.96"], "structure": {"about": "In Å, with z along the outward normal. The atoms with lines are numbered, and the rest of the species and the slab's nearest atoms follow.", "cell_ang": [[10.844, 0.0, 0.0], [-5.422, 9.391, 0.0], [0.0, 0.0, 22.0]], "atoms": ["Al1 0.00 0.00 0.00", "N2 0.02 -0.03 1.96", "C3 1.25 0.67 2.43", "Ir4 -0.01 1.68 -1.69", "C 0.03 -1.44 2.41", "C -1.19 0.67 2.46", "H -0.86 -1.94 2.04", "H 0.91 -1.95 2.02", "H 0.04 -1.47 3.51", "H -2.08 0.16 2.09", "H -1.18 0.66 3.56", "H -1.19 1.70 2.10", "H 1.27 0.66 3.52", "H 2.13 0.15 2.04", "H 1.25 1.69 2.07", "H -0.02 1.96 -0.08", "H -1.72 -0.96 -0.08", "H 1.71 -0.98 -0.08", "Ir 1.46 -0.84 -1.69", "Ir -1.46 -0.83 -1.69", "Ir -1.37 3.95 -1.82", "Ir 1.37 3.94 -1.82", "Ir -1.35 2.34 -3.97", "Ir 1.34 2.34 -3.97", "Ir 2.74 1.59 -1.81", "Ir -2.76 1.59 -1.81", "Ir 0.00 0.00 -3.94"]}, "run_times": ["the ground state of a slab in VASP, in PBEsol and then RPBE and then r²SCAN (81 atoms): 1,637 s on 16 vCPUs (AMD EPYC).", "a core hole of a slab in VASP, in PBEsol and then RPBE and then r²SCAN, 4 runs (81 atoms): 1,888 to 3,952 s each on 16 vCPUs (AMD EPYC, Intel Xeon)."]}